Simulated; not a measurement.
{"what": "the N 1s and O 1s XPS lines at a defect", "defect": "N in place of O", "place": "4.3 Å from the electrode's outer plane at interface 1, in the monoclinic HfO₂", "stack": "monoclinic HfO₂(010) between TiN(001) electrodes", "series": ["XPS lines: N in place of O, in a stack of monoclinic HfO₂(010) between TiN(001) electrodes, by its depth"], "model": "The clean cell has 288 atoms and an area of 107 Å², with sides of 10.6 and 10.7 Å. It repeats the electrode and the oxide with no vacuum, so it's a shorted capacitor with two interfaces, whose outer planes of metal are 21.5 Å apart. The electrode is 5 atomic planes of rock-salt TiN(001). It's strained by +2.5% and −3.0% in the plane, to fit the oxide, which has r²SCAN's lattice. The oxide has its exact formula, with no further oxygen for the electrode. From interface 1 to 2, its planes of 8 cations have 12, 12, 16, 16, 16, 16, 13 and 11 O atoms before, between and after them. The electrode has drawn O outwards, so that the oxide's outer layers are rebuilt and have O vacancies of their own. The learned potential PET-MAD annealed its faces from 2200 K, with springs that kept the electrode whole and the layers from mixing. r²SCAN took the lowest of 3 such stacks, tried 14 local disturbances on it (none of the last round lowered it by over 0.06 eV), and relaxed its atoms and period. It is one model, and a real interface has many structures. ", "method": "XPS binding energies by ΔSCF in VASP 6.6.1, with plane waves to 420 eV and PAW potentials, in the meta-GGA r²SCAN, the meta-GGA LAK and the GGA PBEsol, each self-consistent. A binding energy is the total energy with one core electron taken from one atom, less the ground state's, with the atoms held. The valence electrons relax about the hole. The hole is spherical and has no spin, and the other core electrons are frozen, so there are no multiplets, spin–orbit splittings, satellites or widths. The structures were relaxed beforehand in our DFT code's r²SCAN. The runs have the one k-point (¼, ¼, 0), 0.2 eV of Gaussian smearing and no spin. The electron goes to the Fermi level, so the cell stays neutral. The hole's periodic images are removed by this study's own model of a Gaussian charge between grounded plates, with the oxide's calculated optical permittivity. The metal's electrons screen the hole, partly on its own atom, whose gain is counted in the bands within about 1 eV of the Fermi level. Holes are made only in the metal and within about 5.5 Å of it, since in so small a cell a further one and its images can pull the oxide's conduction band down to the Fermi level. The defect has the lowest form that a search found near its site, from starts that were built by rule or proposed by learned potentials. It's named as it was built, and its bonds show what it became. Only a few of the added and near atoms have a hole. Most near ones were picked for a bond to an added atom or for the largest change of their potential in our DFT code, so they aren't typical. The Fermi level sets its charge. Its own images are removed by that model too, with the static permittivity and a charge that is fitted to the far atoms' levels. The PAW files are Hf_sv_GW, N, O and Ti_sv. Where mixing didn't settle, a run went on by direct minimisation, and any error from FEXCP is that first try's.", "known_errors": "Against measurements, this study's HSE06 values (r²SCAN's at metals) were off on average by 0.32 eV (28.4%) in 55 shifts of atoms at interfaces or defects (with the right sign in 50 of the 51 of 0.3 eV or more), 0.33 eV (12.1%) in 16 shifts between layers (with the right sign in 16 of the 16 of 0.3 eV or more) and 0.42 eV (42% of a typical shift of 1 eV) in 38 lines counted from another element's or from a metal's Fermi level. Our marks are 25% with nine right signs in ten for each of the first two groups, and 0.5 eV for the third. By those, the first misses. Without GeO₂'s values, whose miss led us to change Ge's PAW file, the first group was 0.29 eV (26.6%) off, and the first misses. 49 more measured values have no calculated one. A measured peak's assignment to a bonding is itself often inferred, and some were measured on another shell, as Ga's and Ge's 3d. Of the shifts in the first two groups, O's 12 were 0.50 eV (32.1%) off. As a test of the frozen core, HSE06's shifts between gas molecules were set against all-electron ΔSCF in PySCF: N 1s was, on average over 5 shifts, 0.07 eV (2%) off; O 1s was, on average over 15 shifts, 0.02 eV (1%) off. The oxide's binding energies include this model's interface dipole, and are probably too high: against 18 measurements, such stacks' barriers for electrons in our DFT code's HSE06 were 0.8 eV off on average (25%) with oxidised interfaces and 1.3 eV (42%) with stoichiometric ones, mostly too low. In r²SCAN, in two stacks on Ru, a 4 × 4 mesh of k-points lowered the metal's line by 0.12 to 0.13 eV, which can be most of a metal atom's shift, and six of the oxide's by up to 0.06 eV (6% of a shift of 1 eV). In four stacks, twice the area moved eight of the oxide's lines by −0.07 to +0.12 eV. It raised most those whose hole draws part of an electron into the oxide, as happens where the barrier is low. ", "notes": ["With the defect, 13 bonds beyond the defect's own atoms have formed or broken, so the changes include a rearrangement of the stack.", "The electrode has drawn O outwards, so that the oxide's outer layers are rebuilt and have O vacancies of their own. "], "conventions": "A shift is positive where the binding energy is higher, and counts from a layer's mean line in the clean stack: N 1s from that of the electrode and O 1s from that of the monoclinic HfO₂(010). A mean line is that of the layer's regular inner atoms, with their mean initial state and the mean screening of up to three of them. In the oxide they are those 3 to 5.5 Å from the metal, which screens them more than it would a thick film, and so unevenly that this zero is uncertain by a few tenths of an eV. A shift's initial-state part is that of the core's Kohn–Sham level in the ground state, and its final-state part is the rest, which comes from how the hole is screened. Each binding energy is calculated as a difference from the same line in a gas, and put on an absolute scale by the measured N 1s at 405.56 eV in NH₃ (as given in Huang, J. Chem. Theory Comput., 20, 7990, 2024) and O 1s at 539.9 eV in H₂O (as given in Huang, J. Chem. Theory Comput., 20, 7990, 2024). A shift uses no measured value. Bader charges are our DFT code's, in r²SCAN, without the hole. Atoms keep their numbers in the clean stack. A depth counts from the plane that divides two layers, which an interface's own atoms can lie on either side of. Added atoms follow the last. A change is an atom's binding energy with the defect, less its own in the clean stack. Places in Å count from the defect's centre, with z across the layers.", "mean_lines_of_the_clean_stack": [{"line": "N 1s", "layer": "electrode", "inner_atoms": 12, "of_which_a_hole_counts_in_the_mean": 1, "shift_eV": "the zero", "N 1s binding energy from the Fermi level, eV": {"r²SCAN": 397.03, "LAK": 396.97, "PBEsol": 397.26}, "standard_deviation_of_their_initial_state_shifts_in_PBEsol_eV": 0.03}, {"line": "O 1s", "layer": "monoclinic HfO₂(010)", "inner_atoms": 25, "of_which_a_hole_counts_in_the_mean": 3, "shift_eV": "the zero", "O 1s binding energy from the Fermi level, eV": {"r²SCAN": 531.34, "LAK": 531.37, "PBEsol": 531.31}, "standard_deviation_of_their_initial_state_shifts_in_PBEsol_eV": 0.31, "part of the line that is screening by the other layers, in the continuum model, eV": -0.27}], "the_same_atoms_in_the_clean_stack": [{"atom": "O138", "place": "4.4 Å into the monoclinic HfO₂(010) from the electrode's outer plane at interface 1", "bonds_angstrom": {"Hf158": 1.969, "Hf134": 2.002}, "bond_angles_degrees": [139], "bader_charge": -1.32, "O 1s shift, eV": {"r²SCAN": -0.22, "LAK": -0.16, "PBEsol": -0.27}, "parts_of_PBEsol's_shift_eV": {"initial_state": -0.15, "final_state": -0.12}, "O 1s binding energy from the Fermi level, eV": {"r²SCAN": 531.12, "LAK": 531.21, "PBEsol": 531.04}, "its_gain_of_electrons_with_the_hole_in_r²SCAN": 0.0}], "with_the_defect": [{"place": "4.3 Å into the monoclinic HfO₂(010) from the electrode's outer plane at interface 1", "new_bonds_angstrom": {"Hf129–O150": 2.12, "Hf131–O149": 2.12, "Hf131–N289": 2.23, "Hf133–O137": 2.08, "Hf135–N289": 2.33, "O137–Hf157": 2.13, "O138–Hf153": 2.08, "O140–Hf158": 2.27, "Hf153–O174": 2.34, "Hf153–N289": 2.19, "Hf154–O173": 2.23, "Hf160–N289": 2.09}, "broken_bonds_angstrom": {"Hf135–O150": 4.46, "O149–Hf157": 3.58, "O150–Hf160": 4.68, "Hf153–O169": 3.35, "Hf154–O170": 3.38}, "atoms_with_a_hole": [{"atom": "N289", "which": "added", "place": "4.3 Å into the monoclinic HfO₂(010) from the electrode's outer plane at interface 1", "bonds_angstrom": {"Hf160": 2.094, "Hf153": 2.195, "Hf131": 2.23, "Hf135": 2.33}, "bader_charge": -1.78, "N 1s shift, eV": {"r²SCAN": -0.41, "LAK": -0.37, "PBEsol": -0.5}, "parts_of_PBEsol's_shift_eV": {"initial_state": -0.98, "final_state": 0.48}, "N 1s binding energy from the Fermi level, eV": {"r²SCAN": 396.63, "LAK": 396.59, "PBEsol": 396.76}, "its_gain_of_electrons_with_the_hole_in_r²SCAN": 0.0}, {"atom": "O138", "which": "3.1 Å from the defect's centre", "place": "4.3 Å into the monoclinic HfO₂(010) from the electrode's outer plane at interface 1", "bonds_angstrom": {"Hf153": 2.078, "Hf158": 2.09, "Hf134": 2.12}, "bond_angles_degrees": [110, 123, 126], "bader_charge": -1.36, "O 1s shift, eV": {"r²SCAN": 0.4, "LAK": 0.44, "PBEsol": 0.34}, "parts_of_PBEsol's_shift_eV": {"initial_state": 0.4, "final_state": -0.06}, "O 1s binding energy from the Fermi level, eV": {"r²SCAN": 531.74, "LAK": 531.81, "PBEsol": 531.65}, "its_gain_of_electrons_with_the_hole_in_r²SCAN": 0.0, "change_eV": {"r²SCAN": 0.62, "LAK": 0.6, "PBEsol": 0.61}, "parts_of_PBEsol's_change_eV": {"initial_state": 0.55, "final_state": 0.06}}], "near_atoms_angstrom": {"N289": [0.0, 0.0, 0.0], "Hf160": [0.86, 0.98, 1.64], "Hf153": [-0.82, -1.72, 1.09], "Hf131": [-1.31, -0.38, -1.76], "Hf135": [1.19, 1.17, -1.62], "O127": [0.64, -1.01, -2.27], "O149": [-2.31, -1.44, -0.21], "O152": [1.67, 2.16, 0.11], "O166": [-0.63, -0.4, 2.65], "O139": [-0.8, 1.44, -2.21], "O138": [0.42, -3.04, 0.07], "O170": [1.97, -0.32, 2.71], "O175": [-0.2, 2.1, 2.91], "Hf134": [0.64, -3.04, -2.04], "O144": [3.04, 0.55, -2.15], "O121": [-1.57, -2.82, -2.19], "O174": [0.49, -2.79, 2.7]}, "PBEsol's initial-state changes of the near atoms' lines, with no hole, eV": {"Hf160 4f": -0.61, "Hf153 4f": -0.34, "Hf131 4f": 0.1, "Hf135 4f": -0.23, "O127 1s": -0.14, "O149 1s": -0.32, "O152 1s": 0.25, "O166 1s": -0.1, "O139 1s": -0.15, "O138 1s": 0.55, "O170 1s": -0.2, "O175 1s": 0.09, "Hf134 4f": 0.04, "O144 1s": 0.0, "O121 1s": -0.24, "O174 1s": 0.47}}], "median minutes for one hole on 32 CPUs, with each functional starting from the last one's orbitals": {"PBEsol": 10.8, "r²SCAN": 9.5, "LAK": 14.0}, "run_times": ["single points of the ground state in VASP, in PBEsol, then r²SCAN, then LAK, 2 runs (288 atoms): 2,875 to 6,211 s each on 32 vCPUs (AMD EPYC).", "single points with a core hole in VASP, in PBEsol, then r²SCAN, then LAK, 7 runs (288 atoms): 1,422 to 4,925 s each on 32 vCPUs (AMD EPYC, Intel Xeon)."]}